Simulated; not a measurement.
{"formula": "Y2Co2Zn", "space_group": "Immm", "property": "magnetic ground state among collinear orders", "method": {"name": "r²SCAN", "program": "dft", "known_error": "On metals of V to Ni other than oxides and halides in our tests, it told rightly whether a magnet has a net moment or is an antiferromagnet in 82 of 96, made strong magnets' net moments 14% too large on average, and gave moments to 13 of 22 that have no magnetic order. Its competing phases and elements may have used any of our builds. Put on one zero, their energies agreed within 0.13 meV per atom in nine of ten, but about one magnetic run in fifty ended in another state."}, "notes": ["The moments are spins alone, and a site's is that within a sphere whose radius is about 0.4 of its atom's shortest bond.", "The polarisation is averaged over about 0.1 eV.", "Moments that are too large can reverse the polarisation's sign, as they do in iron.", "r²SCAN puts the magnetic metals Cr, Fe and Co too low in energy beside many of their compounds, so one that has been made can seem unstable, most of all where that element is among its competing phases.", "In our tests r²SCAN made most magnetic metals' net moments too large, a few by over half. A weak moment can be several times too large, and even a large one may not be real."], "caution": "Some of these results are doubtful; see the notes after them.", "structure": {"cell": {"a": 4.35, "b": 4.923, "c": 8.695}, "sites": [["Y", "4i", 0, 0, 0.3062], ["Co", "4g", 0, 0.2591, 0], ["Zn", "2b", 0, 0.5, 0.5]], "relaxed_in": "r²SCAN", "starting_structure": "a calculated one, made by putting other elements into a structure from the Materials Project or the Crystallography Open Database and relaxing it with the learned potential PET-OMat"}, "values": {"magnetic_order": "ferromagnetic", "kind_of_order_is_decided_in_this_method": true, "net_moment_μB_per_formula_unit": 2.09, "magnetisation_T": 0.26, "site_moments_μB": {"Y": -0.11, "Co": 1.43}, "spin_polarisation_at_fermi_level_percent": 16, "list_of_orders": [{"order": "parallel spins", "energy_meV_per_magnetic_atom": 0}, {"order": "spins opposed in none of the Co–Co pairs at 2.37 Å, none at 2.55 Å, none at 4.35 Å and half at 4.86 Å", "energy_meV_per_magnetic_atom": 14.0}, {"order": "spins opposed in none of the Co–Co pairs at 2.37 Å, none at 2.55 Å, none at 4.35 Å and all at 4.86 Å", "energy_meV_per_magnetic_atom": 26}, {"order": "spins opposed in none of the Co–Co pairs at 2.37 Å, none at 2.55 Å, all at 4.35 Å and half at 4.86 Å", "energy_meV_per_magnetic_atom": 32}, {"order": "spins opposed in all of the Co–Co pairs at 2.37 Å, none at 2.55 Å, none at 4.35 Å and half at 4.86 Å", "energy_meV_per_magnetic_atom": 208}]}, "ground_state": {"method": "r²SCAN", "program": "dft", "energy_above_hull_meV_per_atom": 55}, "notes_on_the_results": {"notes": ["By their coarse meshes of k-points, the list's energies can be several meV off.", "This is the lowest state found from 17 collinear starts. The list's distances and energies, per Co, are from rougher runs with fewer k-points, on the structure relaxed from parallel spins. With the two compared states relaxed and with the full k-points, the best other state of short period (spins opposed in none of the pairs at 2.37 Å, none at 2.55 Å, none at 4.35 Å and all at 4.86 Å) lies 24 meV per Co higher. An order that turns over less often, as with two layers up and two down, or unevenly, as with one spin in four, lies closer to parallel spins, at +12.1 meV per Co with the full k-points, but isn't counted as the best other state. The list leaves out further states, from +87 up."]}}